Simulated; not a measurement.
{"formula": "La4CSe3", "space_group": "P2/c", "property": "Bader charges", "method": {"name": "r²SCAN+rVV10, with Bader's analysis of the density", "program": "our DFT code", "known_error": "In our tests on over 100 crystals, our DFT code's and VASP's mean charges of an element differed by 0.01 e in the median, and by about 0.3 e at most, in perchlorates, where our DFT code's match a calculation with all the electrons."}, "notes": ["Sites are numbered by element in the order of the structure's list, and are given only where an element's atoms differ by 0.05 e or more.", "A Bader charge is not an oxidation state: in a salt it's usually smaller, and in an alloy it also counts how the atoms share the space.", "Our own script averages the atoms' charges, and gives any maximum of the density on a bond between two like atoms of a non-metal or metalloid to those atoms.", "Electrons between the atoms, as in an electride, count as an atom's unless the density has a maximum there."], "structure": {"cell": {"a": 7.385, "b": 8.464, "c": 7.196, "beta": 109.37}, "sites": [["La", "4g", 0.2158, 0.108, 0.0025], ["La", "4g", 0.2297, 0.3482, 0.4751], ["C", "2e", 0, 0.1316, 0.25], ["Se", "2e", 0, 0.6232, 0.25], ["Se", "2f", 0.5, 0.377, 0.25], ["Se", "2f", 0.5, 0.8757, 0.25]], "relaxed_in": "r²SCAN+rVV10", "starting_structure": "a calculated one from the Alexandria database"}, "values": {"mean_charges_e": {"La": 1.59, "C": -2.12, "Se": -1.42}, "charges_of_unlike_sites_e": {"La1": 1.56, "La2": 1.62, "Se1": -1.44, "Se2": -1.39, "Se3": -1.42}, "mean_basin_volumes_Å3": {"La": 22.9, "C": 22.6, "Se": 32.6}}, "ground_state": {"method": "r²SCAN+rVV10", "program": "our DFT code", "energy_above_hull_meV_per_atom": 5, "magnetic_order": "none"}, "run_times": {"this_property": ["Our DFT code, r²SCAN+rVV10 single point with Bader charges (16 atoms, 210 k-points): 32 s on 16 vCPUs (AMD EPYC)."]}}